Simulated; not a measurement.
{"material": "amorphous Bi₄₆W₄₀Te₁₄ oxide", "nominal_atomic_percent": {"Bi": 14.51, "O": 68.45, "Te": 4.42, "W": 12.62}, "how_its_cells_were_made": "The learned potential PET-MAD-S 1.6 cooled 6 melts of about 99 atoms (starting temperature 3900 to 4300 K) at 86 to 94 K/ps, with its pressure corrected to DFT's, to 45% of their starting temperature, and then to 300 K in a few ps. VASP, in r²SCAN+rVV10 without spin, then relaxed each glass's atoms and volume at 0 K. Springs kept the hot anions from pairing. So fast a quench leaves more disorder than a real glass has, and the composition may really crystallise or unmix.", "cell": "Number 6 of 6. One cell's values scatter about the glass's.", "atoms_in_the_cell": {"Bi": 14, "O": 67, "Te": 5, "W": 12}, "structure": {"method": "A learned potential's quench, last relaxed in r²SCAN+rVV10 by our DFT code.", "cubic_cell_side_angstrom": 11.432, "positions_angstrom": {"Bi": [[1.85, 2.99, 11.0], [8.42, 9.17, 0.18], [3.91, 6.93, 4.77], [10.49, 5.11, 11.28], [6.99, 5.25, 5.84], [6.2, 3.86, 11.3], [0.99, 9.22, 7.46], [8.79, 10.31, 7.87], [0.97, 6.9, 2.52], [4.47, 8.39, 10.89], [1.52, 4.4, 6.43], [5.25, 0.81, 1.9], [9.38, 7.26, 3.78], [11.09, 11.05, 2.72]], "O": [[4.11, 9.92, 0.99], [0.58, 4.28, 10.07], [11.4, 9.97, 0.28], [0.41, 1.7, 2.62], [7.11, 0.33, 8.56], [5.92, 5.9, 0.79], [4.48, 10.34, 3.58], [5.0, 7.8, 2.67], [9.59, 11.11, 9.74], [0.5, 5.94, 7.66], [3.44, 6.86, 8.94], [0.41, 1.35, 10.95], [11.07, 8.45, 3.13], [1.92, 10.9, 8.5], [6.3, 1.75, 6.43], [0.31, 6.95, 0.19], [7.14, 6.01, 3.22], [7.68, 4.84, 10.1], [8.1, 6.49, 7.67], [6.03, 6.72, 9.4], [2.02, 10.91, 2.69], [4.1, 1.6, 3.91], [2.58, 8.31, 3.79], [6.26, 4.09, 7.64], [0.51, 4.03, 1.31], [4.33, 8.72, 6.09], [2.27, 3.45, 4.02], [5.16, 9.95, 9.62], [2.75, 11.26, 6.05], [4.57, 4.55, 10.07], [2.04, 6.07, 5.32], [3.49, 5.4, 2.63], [3.32, 4.57, 7.57], [10.31, 7.97, 6.73], [2.96, 2.25, 6.31], [7.85, 3.05, 4.63], [5.07, 4.3, 4.57], [9.25, 2.47, 10.51], [6.85, 7.58, 5.35], [10.32, 5.86, 2.55], [8.12, 8.2, 2.31], [9.76, 5.23, 6.1], [10.88, 10.54, 7.27], [6.15, 2.27, 9.57], [8.53, 6.96, 11.33], [0.64, 1.44, 7.22], [6.82, 10.23, 6.07], [6.45, 8.55, 0.55], [5.29, 6.33, 6.93], [8.02, 8.56, 9.49], [0.07, 11.18, 4.89], [4.57, 1.05, 11.06], [6.65, 0.64, 3.91], [6.89, 11.24, 11.27], [9.1, 0.82, 6.81], [9.25, 0.61, 3.82], [2.45, 9.15, 10.32], [9.5, 0.46, 1.06], [2.02, 8.42, 1.31], [9.84, 6.13, 9.27], [9.47, 3.04, 2.41], [4.42, 0.6, 8.25], [2.39, 2.23, 9.01], [4.48, 2.98, 1.77], [7.06, 2.06, 1.87], [0.1, 8.55, 9.33], [10.74, 2.44, 5.19]], "Te": [[6.03, 8.41, 6.81], [2.41, 1.23, 4.76], [7.24, 2.42, 7.99], [11.28, 3.45, 3.01], [5.66, 0.21, 5.47]], "W": [[8.2, 1.97, 3.32], [2.72, 0.93, 7.84], [4.48, 5.54, 8.52], [5.76, 0.22, 9.96], [0.88, 8.65, 11.0], [3.91, 3.84, 3.3], [10.08, 0.99, 10.9], [3.22, 9.59, 2.57], [10.79, 0.92, 6.1], [10.2, 6.33, 7.41], [6.49, 7.12, 1.98], [7.86, 6.63, 9.58]]}}, "density": {"method": "The volume that VASP's r²SCAN+rVV10 gave after the learned potential's quench.", "known_error": "It was 4% from the measured density (root mean square) in 45 oxide glasses and dense films.", "g_per_cm3": 7.6}, "thermal_conductivity": {"method": "Calculated by the harmonic theory of Allen and Feldman, in r²SCAN+rVV10 without spin, by our plane-wave PAW DFT code. That relaxed the cell's atoms again at its volume, to 0.003 eV/Å, and found its force constants by perturbation theory, at 500 eV and Γ. They were interpolated to 4×4×4 wavevectors, with the long-ranged forces of the Born charges. A mode's diffusivity sums its couplings to the others by the heat flux, and we gave that sum's delta function a Gaussian's standard deviation of 0.95 meV, which is four spacings of the lower half of the modes. The modes have Bose–Einstein statistics, and the structure is frozen at every temperature. Anharmonicity, the long free paths of sound waves, any electrons' heat and a film's interfaces are left out.", "known_error": "It usually reads low, and it failed its check on films. For about 55 bulk oxide glasses at room temperature, it gave a median 0.8 of the measured value, and 0.65 to 1.1 for eight in ten. About a quarter of those were measured as diffusivities, which we multiplied by our own heat capacities. For 19 oxide and nitride films the median was 0.8 too, but that range was 0.5 to 1.6, and it predicted the changes between one laboratory's films no better than assuming none. In–Zn and In–Ga–Zn oxides read 0.45 to 0.75, and no oxide of Hf or Zr could be checked. Other temperatures are nearly unchecked, and the cold values can be much lower still, as Si₃N₄'s was at 100 K.", "at_300_k_w_per_m_k": 0.463, "along_x_y_and_z_at_300_k_w_per_m_k": [0.467, 0.464, 0.457], "by_temperature_w_per_m_k": {"100 K": 0.267, "150 K": 0.341, "200 K": 0.394, "250 K": 0.434, "300 K": 0.463, "400 K": 0.501, "500 K": 0.524, "600 K": 0.538}}, "dielectric_response": {"method": "Perturbation theory in r²SCAN+rVV10 by our DFT code, on a shifted 2×2×2 mesh, with the ions' part from the harmonic modes at Γ. One soft mode can dominate that part in a cell.", "known_error": "These weren't themselves checked against measurements. In 356 oxide cells both constants were a median 2% above those of a method in VASP, whose static constant erred by about 25% against measured oxides. That one was 1.6 to 1.8 times too high for five of nine films with much La or Zr, and only 0.4 to 0.6 of the four highest measured constants, those of Nb₂O₅, SrTa₂O₆, LaLuO₃ and a bismuth borate.", "electronic_dielectric_constant": 4.74, "static_dielectric_constant": 26.8, "mean_born_charges_e": {"Bi": 4.56, "O": -2.32, "Te": 4.53, "W": 5.73}}, "run_times": ["r²SCAN+rVV10 relaxation, perturbation theory with a field and Allen–Feldman sums in our DFT code (98 atoms): 800 s on 16 vCPUs (AMD EPYC)."]}